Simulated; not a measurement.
{"formula": "UTiF6", "space_group": "Immm", "property": "magnetic ground state among collinear orders", "method": {"name": "r²SCAN+U (U = 1 eV on uranium and 1.4 eV on Ti)", "program": "dft", "known_error": "On oxides and halides of Ce and uranium we have tested it on only two measured magnets, which are too few to give its error."}, "notes": ["The moments are spins alone, and a site's is that within a sphere whose radius is about 0.4 of its atom's shortest bond.", "The values with spin–orbit coupling rest on a further run, with no atom moved and the spins started along c. All the others leave it out. A small change in an actinide's spin doesn't show that the coupling matters little.", "The moments on uranium are the spins alone, without the orbital moment, which opposes the spin and is usually as large or larger. The real moments on uranium, and their order, may be quite different, or they may vanish.", "In our tests on five chlorides and bromides, the gap in r²SCAN with a U was up to 1.5 eV too narrow. We have tested no fluoride, whose gap may be several eV too narrow.", "With spin–orbit coupling a gap in r²SCAN+U is usually too narrow, so it needn't be nearer the real one than the gap without."], "caution": "Some of these results are doubtful; see the notes after them.", "values": {"magnetic_order": "ferromagnetic", "kind_of_order_is_decided_in_this_method": true, "net_moment_μB_per_formula_unit": 4.0, "magnetisation_T": 0.29, "site_moments_μB": {"U": 2.44, "Ti": 0.76}, "with_spin_orbit": {"sizes_of_spin_moments_μB": {"U": 2.34, "Ti": 0.78}, "net_spin_moment_μB_per_formula_unit": 3.9}, "without_it_on_the_same_k_points": {"sizes_of_spin_moments_μB": {"U": 2.44, "Ti": 0.76}, "net_spin_moment_μB_per_formula_unit": 4.0}, "list_of_orders": [{"order": "parallel spins", "energy_meV_per_magnetic_atom": 0}, {"order": "spins opposed in 1/3 of the Ti–U pairs at 4.31 Å, none of the U–U pairs at 6.01 Å and all at 6.09 Å", "energy_meV_per_magnetic_atom": 0.8}, {"order": "spins opposed in 1/3 of the Ti–U pairs at 4.31 Å, none of the U–U pairs at 6.01 Å and half at 6.09 Å", "energy_meV_per_magnetic_atom": 3.3}, {"order": "Ti opposed to U (spins opposed in all of the Ti–U pairs at 4.31 Å, none of the U–U pairs at 6.01 Å and none at 6.09 Å)", "energy_meV_per_magnetic_atom": 8.5}]}, "structure": {"cell": {"a": 6.01, "b": 6.154, "c": 8.629}, "sites": [["U", "2a", 0, 0, 0], ["Ti", "2c", 0.5, 0.5, 0], ["F", "4i", 0, 0, 0.2675], ["F", "8n", 0.2735, 0.2681, 0]], "relaxed_in": "r²SCAN+U (U = 1 eV on uranium and 1.4 eV on Ti)", "starting_structure": "a calculated one from the Alexandria database"}, "ground_state": {"method": "r²SCAN+U", "program": "dft", "energy_above_hull_meV_per_atom": 92}, "notes_on_the_results": {"notes": ["By their coarse meshes of k-points, the list's energies can be several meV off.", "The crystal's relaxation began in space group Fm-3m with 8 atoms in the primitive cell, and didn't keep that symmetry.", "The pairs that F bridges at over 140° are Ti–F–U at 4.31 Å (179 to 180°).", "This is the lowest state found from 11 collinear starts. The list's distances and energies, per U or Ti atom, are from rougher runs with fewer k-points, on the structure relaxed from parallel spins. With the two compared states relaxed and with the full k-points, the best other state lies 1.0 meV per U or Ti atom higher. The list leaves out further states, from +3.4 up.", "The electrons with a U may settle in several states, and this is the lowest that a search found in this cell. The orbitals with a U have less symmetry than the starting structure, and the atoms were free to follow. An order of f orbitals can distort a crystal far more here than it really does. A run that starts from free atoms' orbitals, with high parallel spins, ends instead in a metal. That lies 58 meV per atom above the lowest state that a search of the orbitals finds, with both on a starting guess that a learned potential had relaxed and DFT hadn't."]}}